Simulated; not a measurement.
{"formula": "SrWN3", "space_group": "P1", "property": "Seebeck coefficient against doping and temperature", "of": {"carriers": "electrons"}, "method": {"name": "Boltzmann equation at a constant relaxation time, on HSE06's bands with spin–orbit coupling, as our own script fitted them to its levels and r²SCAN's", "program": "Our DFT code and BoltzTraP2 26.3.1", "known_error": "In our only tests with gaps over 1 eV in r²SCAN, on three oxides and TiCoSb, whose gaps reach 2.2 eV, it fell short of all 14 measured coefficients, typically by a third."}, "notes": ["BoltzTraP2 interpolated the bands from 659 k-points that symmetry leaves distinct, and misses further points near the edges by about 1 meV.", "Each mass is that of one parabolic band with as many electrons and the same conductivity or Seebeck coefficient.", "While one sign of carrier conducts, the coefficient depends on how the relaxation time changes with energy, and not on its length. The second set of values has scattering in proportion to the density of states, which in doped crystals missed measurements by more, nearly always falling short, and sometimes had the wrong sign.", "The highest power factor is sought among the dopings of 10¹⁷ to 10²¹ per cm³ that give the coefficient the carriers' own sign, and leave the Fermi level within 0.5 eV of the gap.", "Doping only moves the Fermi level in the static crystal's bands, which is crude at 10²¹ per cm³. Phonon drag and polarons are left out, and whether the crystal can be so doped or so heated isn't calculated.", "The remaining notes are on the crystal's structure and ground state.", "The gap in r²SCAN is typically 20 to 30% too narrow, by our tests."], "caution": "Some of these results are doubtful; see the notes after them.", "structure": {"cell": {"a": 3.666, "b": 6.343, "c": 6.63, "alpha": 110.07, "beta": 96.37, "gamma": 91.06}, "sites": [["Sr", "1a", 0, 0, 0], ["Sr", "1a", 0.063, 0.531, 0.4702], ["W", "1a", 0.4754, 0.5088, 0.9824], ["W", "1a", 0.5509, 0.0313, 0.477], ["N", "1a", 0.068, 0.101, 0.4238], ["N", "1a", 0.5142, 0.3341, 0.1436], ["N", "1a", 0.5217, 0.8064, 0.1672], ["N", "1a", 0.5648, 0.8615, 0.6422], ["N", "1a", 0.6461, 0.3712, 0.6832], ["N", "1a", 0.9494, 0.4867, 0.8472]], "relaxed_in": "r²SCAN", "starting_structure": "a calculated one from the Materials Project"}, "values": {"net_doping_per_cm3": [1e+18, 1e+19, 1e+20, 1e+21], "seebeck_coefficient_microvolt_per_K": {"300 K": [-588, -391, -203, -59], "600 K": [-674, -476, -281, -100], "900 K": [-714, -516, -319, -126]}, "seebeck_coefficient_with_scattering_by_density_of_states_microvolt_per_K": {"300 K": [-526, -330, -154, -49], "600 K": [-637, -440, -249, -103], "900 K": [-700, -502, -308, -139]}, "seebeck_coefficient_by_axis_microvolt_per_K": {"best conducting": {"300 K": [-598, -400, -212, -64], "600 K": [-685, -487, -291, -108], "900 K": [-724, -526, -328, -134]}, "second": {"300 K": [-567, -369, -180, -33], "600 K": [-640, -442, -245, -55], "900 K": [-672, -474, -276, -77]}, "third": {"300 K": [-542, -344, -153, -37], "600 K": [-622, -424, -229, -66], "900 K": [-668, -470, -274, -95]}}, "conductivity_over_relaxation_time_1e18_per_ohm_m_s": {"300 K": [0.027, 0.27, 2.6, 22], "600 K": [0.024, 0.24, 2.4, 21], "900 K": [0.022, 0.22, 2.2, 20]}, "conductivity_over_relaxation_time_by_axis_1e18_per_ohm_m_s": {"best conducting": {"300 K": [0.058, 0.58, 5.7, 54], "600 K": [0.055, 0.55, 5.5, 53], "900 K": [0.054, 0.54, 5.4, 53]}, "second": {"300 K": [0.023, 0.22, 2.0, 12], "600 K": [0.016, 0.16, 1.5, 9.8], "900 K": [0.012, 0.12, 1.2, 8.3]}, "third": {"300 K": [0.001, 0.01, 0.084, 0.34], "600 K": [0.0006, 0.006, 0.055, 0.31], "900 K": [0.00044, 0.0044, 0.042, 0.29]}}, "undoped_seebeck_coefficient_microvolt_per_K": {"900 K": -467}, "undoped_seebeck_coefficient_with_scattering_by_density_of_states_microvolt_per_K": {"900 K": -886}, "undoped_seebeck_coefficient_by_axis_microvolt_per_K": {"best conducting": {"900 K": -710}, "second": {"900 K": 83}, "third": {"900 K": 758}}, "undoped_conductivity_over_relaxation_time_1e18_per_ohm_m_s": {"900 K": 9.9e-05}, "undoped_conductivity_over_relaxation_time_by_axis_1e18_per_ohm_m_s": {"best conducting": {"900 K": 0.00021}, "second": {"900 K": 7.9e-05}, "third": {"900 K": 6e-06}}, "undoped_carriers_of_each_sign_per_cm3": {"900 K": 3100000000000000.0}, "fermi_level_above_the_conduction_band_bottom_eV": {"300 K": [-0.11, -0.05, 0.02, 0.15], "600 K": [-0.28, -0.16, -0.04, 0.15], "900 K": [-0.47, -0.29, -0.11, 0.13]}, "conductivity_mass_in_electron_masses": {"300 K": [1.0, 1.0, 1.1, 1.3], "600 K": [1.2, 1.2, 1.2, 1.3], "900 K": [1.3, 1.3, 1.3, 1.4]}, "seebeck_mass_in_electron_masses": {"300 K": [2.1, 2.1, 2.1, 2.0], "600 K": [2.0, 2.0, 2.0, 1.8], "900 K": [1.8, 1.8, 1.8, 1.6]}, "highest_power_factor_over_relaxation_time_1e10_W_per_m_K2_s": {"300 K": 12, "600 K": 26, "900 K": 36}, "doping_at_that_power_factor_per_cm3": {"300 K": 2e+20, "600 K": 4e+20, "900 K": 6e+20}, "seebeck_coefficient_at_that_power_factor_microvolt_per_K": {"300 K": -142, "600 K": -163, "900 K": -173}, "gap_of_these_bands_eV": 1.92}, "ground_state": {"method": "r²SCAN", "program": "our DFT code", "energy_above_hull_meV_per_atom": 51, "magnetic_order": "none"}, "notes_on_the_results": {"notes": ["The bands are r²SCAN's, corrected by a fit to HSE06's own levels at 59 k-points. Near the edges the fit misses a point that is left out of it by about 3 meV, on average.", "The bands have a gap of 1.92 eV, against a gap of 1.28 eV in r²SCAN with spin–orbit coupling.", "Within 0.3 eV of their bottom, the conduction bands have minima at a point near k = (0, 0.45, −0.25) (2 valleys, in one spin–orbit branch). Here k is in the reciprocal axes of the conventional cell. Valleys with a barrier of under 15 meV between them count as one. Where the coupling parts the spins, a valley that is named for a point may lie beside it.", "The undoped values hang on the gap, and the coefficient above all on the assumption that electrons and holes have the same relaxation time. At 900 K they hold only for a perfect crystal, since a real one's defects can outnumber so few carriers. At 900 K the coefficient can be tens of μV/K off, since the sums count no state over 18 kT from the Fermi level. At 300 and 600 K the gap is too wide for the sums to give them.", "The values without an axis are for grains of all orientations side by side. In so low a symmetry the axes are the conductivity's principal ones, which are found anew at each doping and temperature. It can conduct under 5% as well along the third as it does at best, so the coefficient there is of little use.", "The remaining notes are on the crystal's structure and ground state.", "An estimate puts this formula's other structure higher. It rests on a stored DFT result in VASP's r²SCAN+rVV10, shifted by a fit to the scale of our DFT code's r²SCAN. Only the shift depends on a structure that a learned potential relaxed."]}, "run_times": {"this_property": ["Our DFT code, r²SCAN+SOC single point with band energies, 8 runs (10 atoms, 60 k-points): from 8 s (bands at 22 k-points) to 28 s (bands at 154 k-points) on 16 vCPUs (AMD EPYC), summing to 2.4 min.", "Gaussian-process model of a hybrid's correction to the bands, 3 runs: 2 s each on 4 vCPUs (AMD EPYC), summing to 6 s.", "Our DFT code, HSE06+SOC single point with band energies, 2 runs (10 atoms, 40 k-points, light settings): 83 s (bands at 21 k-points) and 2.9 min (bands at 16 k-points) on 16 vCPUs.", "BoltzTraP2, band interpolation and Boltzmann transport (10 atoms, 10 bands, 659 irreducible k-points): 8 s on 4 vCPUs (AMD EPYC).", "BoltzTraP2, band interpolation and search for valleys (10 atoms, 10 bands, 659 irreducible k-points): 6 s on 4 vCPUs (AMD EPYC).", "Together these used 1.8 vCPU-hours."]}}